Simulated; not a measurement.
{"material": "amorphous SiO₂/largely crystalline HfO₂ with an oxide layer of 75% Ag and 25% Mg", "family": "dipole layers between amorphous silica and largely crystalline hafnia", "design": {"dopant": "Mg", "codopant": "Ag", "share": 75}, "added_cations_1e14_per_cm2": {"Ag": 5.44, "Mg": 1.81}, "method": "Learned potentials made this structure. NEP89 quenched the two films, and PET-MAD relaxed them, and then, with every mass set to 25 u, melted the middle of the stack at 5000 K, held it at 3200 K for 4.5 ps, cooled it to 1400 K in 9 ps and then to 100 K, and relaxed it. r²SCAN at 500 eV (PAW, Γ point, dipole correction) then relaxed it for up to 12 steps, towards 0.12 eV/Å. Atoms tagged 0 stayed where the potentials put them, and those tagged 2 moved as one body. The undoped stacks' and crystalline oxides' values were calculated beforehand in the DFT code, with the same PAW files. A threshold shift is the vacuum step of a blank, which is the same stack with a layer of HfO₂, less this stack's.", "check_against_measurements": "This method missed its check: for six elements, differences between mean shifts were 0.32 V off, where 0.25 was allowed and predicting no change gives 0.44. That supports a large change's direction, and not its size. The other quantities are unchecked. No measured shift was compared for Ag.", "limits": "There is no silicon channel, gate metal or fixed charge, and the layer was put at the interface by hand. The potentials have no explicit long-range electrostatics. PET-MAD's energies favour large dipoles more than r²SCAN's do, so it probably exaggerates differences between layers. The slab's free faces can set its gap. The melt's height is fixed by an assumed volume for each oxide, which the added thickness mostly repeats.", "note": "This is one small glass. Its step scatters from glass to glass by 0.6 to 1.2 V, depending on the layer, so only the mean of many is a prediction. A state's shares are as the DFT code divides it among the atoms, and another division would give other shares.", "zero_of_the_shifts": "The blank only adds HfO₂ to HfO₂, which should shift nothing, yet its vacuum step lies 0.26 ± 0.05 V from that of the stack with no layer, for an unknown cause. So the zero of these shifts is unsure by about that much, and those from the blank were mostly more negative than the measured ones.", "threshold_shift_of_all_cells_V": {"mean": -0.831, "standard_error": 0.078, "cells": 123, "mean_from_the_stack_with_no_layer": -0.569}, "r2SCAN": {"vacuum_step_hafnia_less_silica_eV": 0.153, "slab_gap_eV": 1.902, "highest_filled_state_shares": {"O": 0.93, "Si": 0.06, "Hf": 0.0, "Ag": 0.01, "Mg": 0.0}, "lowest_empty_state_shares": {"O": 0.35, "Si": 0.05, "Hf": 0.01, "Ag": 0.59, "Mg": 0.0}, "threshold_shift_V": -1.069, "largest_force_left_eV_per_angstrom": 0.092, "dopants": {"Ag": {"effective_coordination_number": 3.13, "oxygen_bond_angstrom": 2.316, "share_of_its_oxygens_on_Si": 0.84, "share_of_its_oxygens_on_Hf": 0.42}, "Mg": {"effective_coordination_number": 4.75, "oxygen_bond_angstrom": 1.999, "share_of_its_oxygens_on_Si": 0.33, "share_of_its_oxygens_on_Hf": 1.0}}, "Si_O_Si_bridges": 40, "oxygens_on_one_Si": 16, "O_O_bonds": 0}, "structure_from_the_learned_potentials": {"cell_angstrom": [10.5, 10.5, 29.0], "elements": "O O O O O O O O O O Si O O Si O Si O Si Si Si O O Si O Si Si O O O O O O O O O Si Si Si Si O O O O Si Si Si Si O O O O O O Si O Si Si Si O Si Si O O O Si O O O O O O O O O Hf O O Hf O O O O Hf Hf O Hf Hf O O O O O O O Hf Hf Hf O O O Hf O O O O Hf O O O O O Hf Hf O O O O Hf O O O Hf Hf O O Hf Hf O O O Hf O Hf O O Hf Hf O Hf O Hf O O O Ag O O Mg Ag Ag O O O Ag Ag Ag Mg", "tags": "1111110101100110011011001100011111101000000011001010110101000101010000002122121222221111211211111221122111122212122222112121221122222111112122111111111111111", "positions_angstrom": [[9.952, 9.876, 11.213], [4.676, 2.4, 18.064], [7.539, 9.481, 11.832], [1.496, 0.431, 9.947], [9.343, 3.28, 9.766], [0.736, 1.61, 14.038], [4.453, 9.65, 7.037], [9.391, 1.257, 16.41], [8.537, 1.467, 6.588], [9.76, 5.449, 11.438], [3.789, 9.349, 16.965], [7.376, 3.233, 5.275], [0.946, 4.693, 7.277], [10.111, 1.996, 12.948], [5.457, 0.075, 10.725], [6.876, 3.673, 9.199], [5.668, 2.308, 6.8], [5.834, 9.661, 14.688], [1.6, 1.991, 10.545], [7.638, 4.477, 6.316], [7.39, 4.839, 10.244], [6.887, 2.12, 9.734], [7.037, 1.801, 6.06], [3.736, 7.984, 9.096], [0.865, 5.627, 15.486], [10.477, 10.291, 9.783], [4.227, 7.091, 6.689], [0.634, 2.072, 6.868], [2.06, 8.692, 7.17], [0.631, 5.66, 13.755], [2.941, 7.861, 19.85], [4.09, 6.021, 10.87], [8.979, 0.825, 13.061], [0.33, 2.07, 11.511], [9.286, 8.57, 13.512], [10.15, 5.696, 7.301], [9.705, 5.088, 13.033], [1.544, 3.213, 7.606], [5.978, 0.838, 9.447], [6.539, 0.26, 5.683], [0.088, 8.867, 9.003], [5.784, 6.479, 8.666], [7.687, 3.846, 7.814], [4.573, 2.698, 7.926], [5.961, 9.485, 11.776], [4.828, 7.072, 9.92], [0.469, 8.68, 7.421], [9.09, 5.178, 6.176], [5.584, 8.029, 11.064], [5.279, 3.87, 8.841], [5.293, 10.045, 13.164], [10.352, 9.984, 6.645], [2.951, 2.147, 11.396], [8.248, 0.065, 16.367], [9.738, 0.863, 8.775], [8.985, 9.765, 12.517], [5.798, 6.813, 7.058], [9.125, 4.769, 10.064], [4.536, 1.378, 8.882], [9.944, 0.983, 7.175], [3.575, 8.362, 7.507], [6.818, 0.23, 15.504], [6.461, 5.6, 6.229], [9.515, 3.485, 13.249], [6.073, 9.755, 6.9], [4.389, 9.536, 15.473], [9.519, 5.755, 8.794], [6.605, 8.215, 6.748], [3.15, 3.108, 7.265], [6.627, 10.364, 8.316], [1.504, 2.949, 9.194], [10.481, 7.232, 6.904], [4.639, 1.332, 21.907], [7.863, 0.139, 18.008], [1.137, 8.053, 23.297], [1.134, 9.306, 21.714], [8.255, 7.655, 18.105], [6.386, 5.468, 22.197], [2.714, 1.741, 16.118], [1.139, 6.581, 21.909], [6.385, 4.093, 23.667], [8.133, 9.308, 21.714], [9.886, 5.47, 22.197], [4.639, 2.801, 23.299], [4.712, 10.301, 17.99], [1.041, 3.685, 19.607], [0.806, 2.155, 15.961], [8.208, 5.104, 18.079], [8.136, 6.584, 21.907], [2.322, 9.878, 17.41], [2.846, 2.738, 19.71], [1.14, 4.055, 21.717], [9.903, 7.926, 19.918], [6.351, 10.356, 20.123], [2.769, 6.352, 18.316], [1.205, 9.02, 19.594], [2.992, 1.346, 18.166], [2.888, 1.653, 23.724], [2.886, 4.094, 23.675], [1.007, 2.007, 18.074], [8.094, 3.934, 19.696], [9.882, 1.655, 23.724], [2.888, 6.905, 23.725], [6.388, 5.24, 20.052], [6.563, 2.722, 19.602], [6.574, 6.351, 18.111], [0.627, 4.043, 15.733], [6.386, 9.345, 23.672], [8.137, 1.336, 21.898], [4.637, 6.583, 21.905], [1.099, 5.059, 18.173], [9.884, 0.219, 22.198], [4.683, 3.838, 19.521], [6.385, 6.902, 23.724], [9.886, 6.904, 23.723], [4.643, 9.308, 21.712], [4.634, 4.056, 21.716], [2.886, 0.219, 22.197], [2.902, 5.21, 20.038], [9.91, 5.243, 20.103], [1.136, 1.331, 21.914], [4.631, 9.026, 19.683], [4.638, 8.052, 23.297], [9.957, 10.373, 19.86], [2.887, 9.346, 23.666], [8.137, 2.803, 23.293], [8.367, 7.457, 15.09], [4.658, 5.333, 18.092], [8.137, 4.06, 21.711], [6.391, 1.652, 23.722], [8.136, 8.053, 23.298], [9.885, 4.096, 23.668], [6.389, 0.216, 22.196], [6.254, 7.903, 19.473], [9.683, 2.746, 19.614], [9.925, 6.48, 18.415], [8.146, 9.088, 19.562], [6.77, 6.501, 16.143], [1.137, 2.804, 23.301], [2.829, 10.478, 19.98], [2.888, 5.466, 22.202], [9.882, 9.346, 23.669], [1.116, 7.614, 18.135], [4.137, 7.891, 17.585], [3.776, 3.995, 11.075], [8.476, 5.872, 13.717], [10.072, 6.458, 16.096], [6.149, 1.124, 18.584], [2.339, 5.985, 12.333], [6.915, 6.345, 12.164], [6.617, 8.311, 14.401], [2.335, 6.136, 15.957], [8.87, 9.154, 16.045], [3.144, 1.501, 13.679], [2.57, 0.484, 7.923], [4.616, 6.3, 15.511], [9.698, 1.216, 18.478]]}, "structure_after_r2SCAN": {"cell_angstrom": [10.5, 10.5, 29.0], "elements": "O O O O O O O O O O Si O O Si O Si O Si Si Si O O Si O Si Si O O O O O O O O O Si Si Si Si O O O O Si Si Si Si O O O O O O Si O Si Si Si O Si Si O O O Si O O O O O O O O O Hf O O Hf O O O O Hf Hf O Hf Hf O O O O O O O Hf Hf Hf O O O Hf O O O O Hf O O O O O Hf Hf O O O O Hf O O O Hf Hf O O Hf Hf O O O Hf O Hf O O Hf Hf O Hf O Hf O O O Ag O O Mg Ag Ag O O O Ag Ag Ag Mg", "tags": "1111110101100110011011001100011111101000000011001010110101000101010000002122121222221111211211111221122111122212122222112121221122222111112122111111111111111", "positions_angstrom": [[10.071, 9.819, 11.219], [4.691, 2.222, 17.869], [7.597, 9.428, 11.638], [1.535, 0.415, 9.882], [9.284, 3.255, 9.679], [0.741, 1.448, 13.892], [4.453, 9.65, 7.037], [9.405, 1.131, 16.224], [8.537, 1.467, 6.588], [9.807, 5.357, 11.386], [3.779, 9.172, 16.777], [7.376, 3.233, 5.275], [0.946, 4.693, 7.277], [10.089, 1.879, 12.858], [5.446, 0.011, 10.669], [6.876, 3.673, 9.199], [5.668, 2.308, 6.8], [5.864, 9.538, 14.567], [1.608, 1.96, 10.52], [7.638, 4.477, 6.316], [7.394, 4.842, 10.235], [6.868, 2.124, 9.748], [7.037, 1.801, 6.06], [3.736, 7.984, 9.096], [0.875, 5.464, 15.356], [10.502, 10.293, 9.776], [4.227, 7.091, 6.689], [0.634, 2.072, 6.868], [2.06, 8.692, 7.17], [0.64, 5.544, 13.653], [2.95, 7.682, 19.654], [4.061, 5.985, 10.806], [8.942, 0.722, 12.981], [0.279, 1.999, 11.403], [9.266, 8.425, 13.384], [10.15, 5.696, 7.301], [9.715, 4.969, 12.963], [1.544, 3.213, 7.606], [5.978, 0.838, 9.447], [6.539, 0.26, 5.683], [0.088, 8.867, 9.003], [5.784, 6.479, 8.666], [7.687, 3.846, 7.814], [4.573, 2.698, 7.926], [6.014, 9.427, 11.695], [4.818, 7.053, 9.905], [0.469, 8.68, 7.421], [9.09, 5.178, 6.176], [5.585, 7.971, 11.046], [5.279, 3.87, 8.841], [5.374, 10.008, 13.073], [10.352, 9.984, 6.645], [2.941, 2.122, 11.385], [8.282, -0.068, 16.206], [9.738, 0.863, 8.775], [9.0, 9.66, 12.436], [5.798, 6.813, 7.058], [9.114, 4.738, 10.031], [4.536, 1.378, 8.882], [9.944, 0.983, 7.175], [3.575, 8.362, 7.507], [6.833, 0.099, 15.392], [6.461, 5.6, 6.229], [9.509, 3.368, 13.168], [6.073, 9.755, 6.9], [4.406, 9.364, 15.3], [9.519, 5.755, 8.794], [6.605, 8.215, 6.748], [3.15, 3.108, 7.265], [6.627, 10.364, 8.316], [1.504, 2.949, 9.194], [10.481, 7.232, 6.904], [4.646, 1.136, 21.701], [7.901, -0.023, 17.838], [1.143, 7.858, 23.09], [1.141, 9.112, 21.507], [8.255, 7.494, 17.87], [6.392, 5.273, 21.99], [2.739, 1.588, 15.941], [1.146, 6.386, 21.703], [6.392, 3.898, 23.46], [8.139, 9.114, 21.508], [9.893, 5.275, 21.99], [4.645, 2.606, 23.092], [4.709, 10.123, 17.792], [1.052, 3.515, 19.415], [0.825, 1.996, 15.808], [8.209, 4.932, 17.871], [8.142, 6.389, 21.7], [2.314, 9.704, 17.217], [2.86, 2.562, 19.519], [1.146, 3.86, 21.51], [9.896, 7.746, 19.708], [6.35, 10.173, 19.911], [2.774, 6.178, 18.122], [1.212, 8.838, 19.393], [3.012, 1.17, 17.994], [2.895, 1.458, 23.518], [2.892, 3.899, 23.469], [1.025, 1.837, 17.893], [8.103, 3.751, 19.489], [9.888, 1.46, 23.518], [2.895, 6.71, 23.518], [6.396, 5.063, 19.84], [6.575, 2.547, 19.394], [6.577, 6.17, 17.923], [0.638, 3.879, 15.562], [6.392, 9.15, 23.466], [8.143, 1.141, 21.692], [4.643, 6.388, 21.699], [1.103, 4.879, 17.97], [9.89, 0.024, 21.991], [4.692, 3.664, 19.315], [6.392, 6.707, 23.517], [9.893, 6.709, 23.516], [4.649, 9.113, 21.505], [4.64, 3.861, 21.509], [2.892, 0.024, 21.99], [2.902, 5.025, 19.83], [9.916, 5.06, 19.896], [1.142, 1.136, 21.707], [4.641, 8.842, 19.489], [4.644, 7.858, 23.09], [9.972, 10.192, 19.668], [2.893, 9.151, 23.459], [8.143, 2.608, 23.086], [8.368, 7.316, 14.998], [4.663, 5.15, 17.88], [8.143, 3.866, 21.504], [6.398, 1.457, 23.515], [8.142, 7.858, 23.091], [9.891, 3.901, 23.462], [6.395, 0.021, 21.99], [6.263, 7.723, 19.267], [9.693, 2.571, 19.425], [9.924, 6.303, 18.224], [8.151, 8.906, 19.359], [6.734, 6.359, 15.948], [1.143, 2.609, 23.095], [2.85, 10.293, 19.778], [2.894, 5.271, 21.995], [9.888, 9.151, 23.463], [1.123, 7.433, 17.947], [4.132, 7.708, 17.374], [3.774, 3.972, 11.11], [8.476, 5.733, 13.641], [10.084, 6.294, 15.962], [6.169, 0.947, 18.379], [2.334, 6.012, 12.282], [6.811, 6.222, 12.204], [6.657, 8.202, 14.23], [2.351, 5.969, 15.797], [8.922, 9.033, 15.878], [3.213, 1.489, 13.653], [2.58, 0.493, 7.888], [4.586, 6.09, 15.301], [9.726, 1.041, 18.307]]}, "run_times": ["melt and quench of 2 cells with the learned potential PET-MAD, 64 runs (157 atoms): 2,581 to 6,597 s each on 4 vCPUs (AMD EPYC, Intel Xeon).", "r²SCAN relaxation, 125 runs (157 atoms): 120 to 1,118 s each on 16 vCPUs (AMD EPYC, Intel Xeon).", "HSE06 single point, 4 runs (157 atoms): 373 to 488 s each on 16 vCPUs (AMD EPYC)."]}